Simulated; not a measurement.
{"formula": "CuCrHfS4", "space_group": "Imma", "property": "surface energy and band edges", "of": {"face": "(1 1 0)", "terminations": ["S, with CrHfS2 at 0.10 Å beneath it as cut", "Cu, with S at 1.17 Å beneath it as cut"]}, "method": {"name": "r²SCAN on a slab", "program": "dft"}, "notes": ["The slab's two sides differ, so its energy and stress are their means, and any pair of numbers is in the order of the terminations.", "The slab is bare and stoichiometric. A learned potential (PET-OMat) chose its cut.", "The values leave out spin–orbit coupling.", "The remaining notes are on the crystal's structure and ground state.", "r²SCAN can choose the wrong magnetic order, or give one to a crystal that really has none."], "caution": "Some of these results are doubtful; see the notes after them.", "structure": {"cell": {"a": 7.211, "b": 7.183, "c": 10.086}, "sites": [["Cu", "4e", 0, 0.25, 0.6201], ["Cr", "4a", 0, 0, 0], ["Hf", "4c", 0.25, 0.25, 0.25], ["S", "8h", 0, 0.0028, 0.2425], ["S", "8i", 0.2301, 0.25, 0.9995]], "relaxed_in": "r²SCAN", "starting_structure": "a calculated one from the Materials Project", "slab": {"atoms": 84, "thickness_A": 15.3, "surface_cell": {"a": 10.09, "b": 10.18, "gamma": 90.0}}}, "values": {"mean_surface_energy_J_per_m2": null, "ionisation_energy_eV": null, "electron_affinity_eV": null}, "ground_state": {"method": "r²SCAN", "program": "dft", "energy_above_hull_meV_per_atom": 0, "magnetic_order": "antiferromagnetic"}, "notes_on_the_results": {"notes": ["As cut, the slab seems to have an electric field inside, from a polar cut or from charge that passes between its sides, and it wasn't relaxed. Another termination of this face needn't have one. Such a field tilts a slab's levels, and makes its energy depend on its thickness. So its figures are unreliable, and none is given as a value.", "The cut breaks 3.9 Cr–S (2.44 Å), 3.9 Cu–S (2.28 to 2.29 Å) and 3.9 Hf–S (2.53 Å) bonds per nm², for the two new faces together.", "The remaining notes are on the crystal's structure and ground state.", "Without a U, the gap in r²SCAN of a compound with moments on an open d shell can be several times too narrow."], "on_the_method": {"known_error": "None applies, since it gives no value."}}, "run_times": {"this_property": ["The learned potential PET-OMat, first guess at the structure, which DFT may not use (28 atoms): 15 s on 4 vCPUs (AMD EPYC).", "The learned potential PET-OMat, screening and relaxations of candidate slabs, 4 runs: from 68 s (at most 96 atoms, 1 face) to 5.3 min (at most 168 atoms, 5 faces) on 16 vCPUs (AMD EPYC), summing to 12 min.", "r²SCAN single point, 17 runs (spin-polarised): from 24 s (28 atoms, 72 k-points) to 10 min (84 atoms, 36 k-points, cell with vacuum) on 16 vCPUs (AMD EPYC), summing to 46 min.", "r²SCAN relaxation in a fixed cell, 7 runs (spin-polarised, cell with vacuum): from 1.9 min (56 atoms, 16 k-points, 5 steps) to 7.5 min (84 atoms, 9 k-points, 8 steps) on 16 vCPUs (AMD EPYC), summing to 32 min.", "r²SCAN single point with band energies, 3 runs (spin-polarised): from 18 s (28 atoms, 32 k-points, bands at 1 k-point) to 5.9 min (84 atoms, 9 k-points, bands at 14 k-points, cell with vacuum) on 16 vCPUs (AMD EPYC), summing to 11 min.", "r²SCAN single point with band energies (28 atoms, 18 k-points, bands at 1 k-point, spin-polarised): 31 s on 4 vCPUs (AMD EPYC).", "HSE06 single point, 4 runs (spin-polarised): from 84 s (28 atoms, 18 k-points) to 15 min (56 atoms, 6 k-points, cell with vacuum) on 16 vCPUs (AMD EPYC), summing to 34 min.", "Together these used 36 vCPU-hours.", "These runs were for 4 cuts of its faces together."]}}